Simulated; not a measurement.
{"formula": "C16H13Cl2FN2OS", "space_group": "P-1", "property": "spin–orbit splittings at the band edges", "method": {"name": "r²SCAN with spin–orbit coupling", "program": "dft", "known_error": "In our tests on 11 semiconductors with no atom heavier than tellurium, r²SCAN's split-off energies were typically 5% under the measured ones (in Carrier and Wei, arXiv:cond-mat/0403409), while its gaps are usually too narrow, and its spin splittings have had only one test against measurement (Sakano et al., arXiv:1205.3005)."}, "notes": ["The bands, and so the gap, were made self-consistent with spin–orbit coupling, with no atom moved.", "The crystal has an inversion, which with time reversal keeps every level twofold, so no band's spins are split.", "Coordinates of k are in the reciprocal axes of the conventional cell.", "The remaining notes are on the crystal's structure and ground state.", "In a crystal of molecules, the gap in r²SCAN+rVV10 was typically 35 to 45% narrower than by G₀W₀ in our tests."], "structure": {"cell": {"a": 6.893, "b": 8.699, "c": 13.801, "alpha": 103.03, "beta": 101.29, "gamma": 99.25}, "sites": [["C", "2i", 0.0213, 0.367, 0.251], ["C", "2i", 0.0255, 0.6705, 0.1568], ["C", "2i", 0.1082, 0.2038, 0.3632], ["C", "2i", 0.1164, 0.3782, 0.364], ["C", "2i", 0.1667, 0.4301, 0.1945], ["C", "2i", 0.1738, 0.9694, 0.4249], ["C", "2i", 0.1758, 0.5644, 0.1573], ["C", "2i", 0.1924, 0.1378, 0.4465], ["C", "2i", 0.1946, 0.8775, 0.8818], ["C", "2i", 0.247, 0.8976, 0.4989], ["C", "2i", 0.2593, 0.0576, 0.915], ["C", "2i", 0.2895, 0.2271, 0.5476], ["C", "2i", 0.343, 0.5878, 0.1117], ["C", "2i", 0.3459, -0.0121, 0.5983], ["C", "2i", 0.3662, 0.154, 0.6223], ["C", "2i", 0.4551, 0.4719, 0.1137], ["H", "2i", 0.0693, 0.3431, 0.7896], ["H", "2i", 0.0288, 0.4323, 0.415], ["H", "2i", 0.0753, 0.3586, 0.9198], ["H", "2i", 0.1068, 0.5738, 0.7568], ["H", "2i", 0.1001, 0.8953, 0.3482], ["H", "2i", 0.1009, 0.7976, 0.1755], ["H", "2i", 0.1541, 0.1061, 0.9572], ["H", "2i", 0.257, 0.11, 0.8503], ["H", "2i", 0.2698, 0.4513, 0.3894], ["H", "2i", 0.3729, 0.6856, 0.0763], ["H", "2i", 0.4095, 0.0915, 0.9666], ["H", "2i", 0.4425, 0.2275, 0.699], ["H", "2i", 0.4138, 0.5427, 0.9164], ["O", "2i", 0.2558, 0.7884, 0.9329], ["N", "2i", 0.0088, 0.1047, 0.2762], ["N", "2i", 0.0561, 0.8096, 0.7901], ["S", "2i", 0.3583, 0.3322, 0.1708], ["Cl", "2i", 0.3203, 0.4353, 0.5886], ["Cl", "2i", 0.443, 0.8933, 0.6874], ["F", "2i", 0.223, 0.7363, 0.4751]], "relaxed_in": "r²SCAN+rVV10", "starting_structure": "a measured one from the Crystallography Open Database"}, "values": {"r²SCAN_gap_without_the_coupling_eV": 2.54, "r²SCAN_gap_with_the_coupling_eV": 2.54, "valence_top_at": "zone-boundary point k = (0.5, 0, −0.5)", "conduction_bottom_at": "near k = (0.33, 0.33, −0.17)", "valence_spin_splitting_meV": 0, "valence_spin_splitting_coefficient_α_eV_Å": 0, "conduction_spin_splitting_meV": 0, "conduction_spin_splitting_coefficient_α_eV_Å": 0}, "ground_state": {"method": "r²SCAN+rVV10", "program": "dft", "energy_above_hull_meV_per_atom": 318, "magnetic_order": "none"}, "notes_on_the_results": {"notes": ["Without the coupling, neither edge is a threefold level that lies clear of the other bands, so no split-off energy is given.", "The remaining notes are on the crystal's structure and ground state.", "Its volume ends 7% smaller than in the measured structure from which it began. The calculation leaves out thermal and zero-point expansion."]}, "run_times": {"this_property": ["r²SCAN single point, 2 runs (72 atoms): 20 s (72 k-points) and 21 s (18 k-points) on 16 vCPUs.", "r²SCAN single point with band energies, 2 runs (72 atoms, 18 k-points): 55 s (bands at 61 k-points) and 58 s (bands at 66 k-points) on 16 vCPUs (Intel Xeon).", "r²SCAN+SOC single point with band energies (72 atoms, 18 k-points, with a search for the band edges over many further k-points): 67 s on 16 vCPUs (Intel Xeon).", "Together these used 59 vCPU-minutes."]}}